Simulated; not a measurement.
{"formula": "Sr2LaTaN4", "space_group": "Pmn2_1", "property": "electric field gradients and quadrupole couplings", "method": {"name": "r²SCAN", "program": "dft", "known_error": "In our tests on 74 crystals, 83 quadrupole couplings of various elements lay typically 10% from the measured ones, and within 25% four times in five, though small ones can be far off."}, "notes": ["The gradients are for atoms at rest. Vzz is the tensor's principal value of largest size. A coupling is the size of eQVzz/h, for the isotope's tabulated quadrupole moment Q (Stone, IAEA, INDC(NDS)-0833, 2021). A site's number counts its element's sites in the structure's order.", "Spin–orbit coupling is left out, which can move the gradients at and beside Ta. In our tests it moved some heavy elements' by next to nothing, and Bi's in Bi₂Se₃ by over half.", "The remaining notes are on the crystal's structure and ground state.", "The gap in r²SCAN is typically 20 to 30% too narrow, by our tests."], "caution": "Some of these results are doubtful; see the notes after them.", "values": {"sites": {"Sr": {"Vzz_1e21_V_per_m2": -5.47, "asymmetry": 0.26, "isotope": "87Sr", "quadrupole_coupling_size_MHz": 40.3, "highest_NQR_line_MHz": 6.69}, "La": {"Vzz_1e21_V_per_m2": -7.24, "asymmetry": 0.83, "isotope": "139La", "quadrupole_coupling_size_MHz": 36.1, "highest_NQR_line_MHz": 7.15}, "Ta": {"Vzz_1e21_V_per_m2": 19.4, "asymmetry": 0.39, "isotope": "181Ta", "quadrupole_coupling_size_MHz": 1486, "highest_NQR_line_MHz": 314}, "N1": {"Vzz_1e21_V_per_m2": -1.71, "asymmetry": 0.79, "Vzz_axis": "at 13° to its shortest bond (to Ta)", "isotope": "14N", "quadrupole_coupling_size_MHz": 0.844, "highest_NQR_line_MHz": 0.801}, "N2": {"Vzz_1e21_V_per_m2": 0.6, "asymmetry": 0.25, "Vzz_axis": "at 72° to its shortest bond (to Ta)", "isotope": "14N", "quadrupole_coupling_size_MHz": 0.295, "highest_NQR_line_MHz": 0.239}, "N3": {"Vzz_1e21_V_per_m2": -1.47, "asymmetry": 0.91, "Vzz_axis": "towards a neighbouring Ta", "isotope": "14N", "quadrupole_coupling_size_MHz": 0.726, "highest_NQR_line_MHz": 0.709}}}, "structure": {"cell": {"a": 7.745, "b": 7.073, "c": 5.701}, "sites": [["Sr", "4b", 0.2449, 0.167, 0], ["La", "2a", 0, 0.3609, 0.4941], ["Ta", "2a", 0, 0.6735, 0.9721], ["N", "2a", 0, 0.405, 0.0621], ["N", "2a", 0, 0.6662, 0.6345], ["N", "4b", 0.2183, 0.8053, 0.0495]], "relaxed_in": "r²SCAN", "starting_structure": "a calculated one from the Alexandria database"}, "ground_state": {"method": "r²SCAN", "program": "dft", "energy_above_hull_meV_per_atom": 18, "magnetic_order": "none"}, "notes_on_the_results": {"notes": ["By Löwdin's projections, N1's p orbital along the axis of Vzz holds 1.41 electrons, and the two across it 1.40 each on average; N2's p orbital along the axis of Vzz holds 1.37 electrons, and the two across it 1.39 each on average; N3's p orbital along the axis of Vzz holds 1.42 electrons, and the two across it 1.41 each on average. These counts move charge from anions to cations, so they compare only between sites with like neighbours, and to about 0.03 electron. In our tests an imbalance of under 0.2 electron followed the gradient poorly.", "Where the asymmetry is near 1, Vzz's sign and axis say little."]}, "run_times": {"this_property": ["r²SCAN single point with electric field gradients (16 atoms, 120 k-points): 31 s on 4 vCPUs (AMD EPYC).", "r²SCAN single point (16 atoms, 120 k-points): 42 s on 4 vCPUs (AMD EPYC).", "Together these used 4.9 vCPU-minutes."]}}